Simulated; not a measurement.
{"material": "amorphous Hf₂Si₂O₅N₂", "defect": "Zr in place of Hf", "method": "These results are calculated by density functional theory, in the hybrid HSE06 unless a key names another functional. The film is modelled by 6 periodic cells, with no surface, which were chosen from 12 for a low energy, a wide gap and few dangling bonds. First the learned potential PET-MAD-S 1.6 quenched them from the melt at about 70 K/ps, with springs to keep hot anions from pairing. r²SCAN then aged each by keeping whichever of over 100 local disturbances lowered it, and r²SCAN+rVV10 relaxed it to zero stress. Plain r²SCAN then relaxed its atoms once more. Each site is a random Hf atom of a cell. The film only relaxes about the defect, and isn't melted or annealed with it, so an impurity that was there during growth may be bonded otherwise. Our plane-wave PAW DFT code relaxed each charge at fixed volume and spin, first in r²SCAN (500 eV) from distorted starts and from the neighbouring charges' structures, and then in HSE06 (450 eV) from the best of those, at Γ. Spin–orbit coupling and zero-point motion are left out. Charged cells have Kumagai and Oba's correction, and vertical levels that of Gake et al., both in our own code, with the film's dielectric constants from perturbation theory in r²SCAN, at Γ in one to three of its cells.", "known_error": "In our tests, mostly on vacancies, H and main-group guests in oxides and nitrides, a site's thermodynamic level in HSE06 moved by 0.05 eV in VASP at the same structures (root mean square), by 0.2 in a cell four times as large, and by 0.2 with 60% more starts, which moved a mean of six sites by 0.1. Most hardly moved, and a few by 1 eV or more. Those starts moved HSE06's vertical levels by 0.4 eV, and formation energies in both HSE06 and r²SCAN by 0.2, apart from two sites in Si₃N₄. Where we compared them, HSE06's gaps of such cells lay from about 1.5 eV under measured ones (SiO₂ and AlN) to about 1 over (Nb₂O₅), so whether a level near an edge is in a real film's gap isn't settled.", "check_against_measurements": "We found no measured level of an identified defect in an amorphous nitride. In HSE06, eleven vertical levels in amorphous oxides were 0.9 eV from measured absorption, photoemission and detrapping energies (root mean square), which misses our bar of 0.6, though an absorption also has the attraction that these leave out. The error in a change was 1.2 eV, against 2.1 for predicting none. HSE06's thermodynamic levels in two silicate glasses failed against redox potentials in melts: under 80% of pairs were in order, and changes were worse than predicting none. A melt compensates each charge and these cells don't, and the errors follow the defect's charge, by about 1 eV for each unit.", "definitions": "A level is the Fermi level at which two relaxed charges are equal in energy, whatever barrier lies between them. A vertical level keeps the atoms of its first charge, and has no attraction between electron and hole. Each method's edges are its own highest filled and lowest empty levels of the same cell with nothing added. They can be tail states, and they and the film's own traps can lie on the miscoordinated atoms that a fast quench leaves. U is the level at which a charge gains an electron less that at which it loses one. It is given only at sites where every carrier is on or beside the defect, and the spin on the Zr changes in both steps with no bond between anions made or broken, so its mean needn't be the difference of the mean levels. A carrier counts as spread if under about half of it lies in a sphere of 15 atoms' volume. So small a cell can't hold a shallow, hydrogen-like state. A state with no unpaired electron is spin-restricted. Each method has its own state of each charge, which is the lowest that it found, except that one with a spread carrier has to be 0.7 eV lower to count, and one with a carrier trapped elsewhere 0.5 eV. Charges that weren't tried can be lower, as the film itself can trap further carriers. A bond is any contact within 0.45 Å of the covalent radii's sum that no third atom bridges at over 80°. Formation energies have the Fermi level at the method's own valence edge, and exchange atoms with ω-Zr and hcp Hf. They leave out what the glass itself gained, where undoing the defect shows a gain. If the Zr held all the change, its formal valence would be the charge plus 4. An atom's spin or share is that in its Voronoi cell.", "charges_tried": ["+1", "0", "−1"], "site": "5 of 6", "place_angstrom": [5.89, 6.72, 4.88], "bonds_of_the_Hf_that_was_there_in_r2scan": "O at 2.00, N at 2.01, N at 2.06, N at 2.13 Å", "the_host_cells_atoms_by_number_of_bonds_in_r2scan": {"Hf": {"4": 2, "5": 2, "6": 10, "7": 6}, "N": {"3": 11, "4": 8, "5": 1}, "O": {"2": 23, "3": 24, "4": 3}, "Si": {"4": 20}}, "structure_before_relaxing_made_from_the_r2scan_host": {"lattice_angstrom": [[10.618, -0.481, -0.106], [-0.513, 11.614, -0.284], [-0.089, -0.256, 11.61]], "positions_angstrom": {"Hf1": [6.09, 10.87, 4.7], "Hf2": [5.88, 0.7, 11.68], "Hf3": [9.76, 3.67, 6.21], "Hf4": [1.76, 4.45, 9.17], "Hf5": [2.47, 8.96, 8.69], "Hf6": [9.91, 1.91, 2.24], "Hf7": [1.46, 0.13, 4.27], "Hf8": [2.86, 9.08, 4.97], "Hf9": [1.27, 7.53, 0.09], "Hf10": [4.61, 1.4, 3.72], "Hf11": [6.99, 8.47, 8.68], "Hf12": [1.08, 6.0, 3.4], "Hf13": [9.9, 6.25, 8.95], "Hf14": [1.81, 0.58, 9.73], "Hf15": [5.32, -0.4, 8.41], "Hf16": [8.43, -0.03, 9.3], "Hf17": [1.42, 6.44, 6.51], "Hf18": [10.07, 9.62, 10.82], "Hf19": [10.38, 9.17, 7.0], "N20": [6.14, 7.63, 6.65], "N21": [10.36, 0.13, 10.39], "N22": [6.43, 0.44, 9.86], "N23": [4.68, 5.22, 5.79], "N24": [2.71, 1.22, 2.49], "N25": [1.7, 9.86, 3.48], "N26": [3.56, 3.17, 3.98], "N27": [1.33, 4.07, 2.5], "N28": [8.08, 9.82, 10.1], "N29": [0.23, 5.09, 7.69], "N30": [3.77, 3.9, 9.77], "N31": [4.62, 10.05, 6.0], "N32": [8.84, 2.13, 9.4], "N33": [4.44, 7.88, 3.98], "N34": [3.41, 7.6, 6.94], "N35": [6.13, 10.68, 0.53], "N36": [3.26, 1.52, 11.28], "N37": [-0.24, 3.24, 0.46], "N38": [10.15, 5.33, 4.83], "N39": [0.63, 1.97, 3.83], "O40": [10.26, 7.29, 3.1], "O41": [2.8, 5.41, 7.72], "O42": [8.35, 2.83, 2.98], "O43": [2.47, 7.1, 2.05], "O44": [5.02, 6.34, 1.87], "O45": [7.47, 2.22, 0.49], "O46": [5.77, 5.27, 11.04], "O47": [8.82, 7.84, 8.15], "O48": [6.4, 3.51, 9.19], "O49": [4.63, 1.17, 7.47], "O50": [4.69, 9.06, 8.51], "O51": [9.15, 0.14, 1.98], "O52": [9.87, 9.94, 2.9], "O53": [4.3, 8.8, 1.39], "O54": [5.83, 2.0, 2.27], "O55": [2.04, 4.97, 5.07], "O56": [7.78, 6.66, 4.2], "O57": [4.47, 3.91, 0.88], "O58": [8.12, 3.71, 7.21], "O59": [2.02, 1.0, 7.81], "O60": [5.23, 5.86, 8.55], "O61": [1.74, 7.43, 4.76], "O62": [2.45, 8.1, 10.43], "O63": [8.56, 4.93, 9.47], "O64": [5.99, 1.1, 5.02], "O65": [6.79, 4.5, 1.77], "O66": [2.13, 4.4, -0.09], "O67": [7.2, 9.95, 3.24], "O68": [10.13, 1.73, 6.39], "O69": [0.36, 5.96, 1.21], "O70": [8.37, 9.26, 0.91], "O71": [1.72, 9.71, 6.63], "O72": [3.01, 10.9, 9.09], "O73": [3.08, 0.7, 5.34], "O74": [7.27, -1.31, 8.09], "O75": [9.26, 10.97, 7.5], "O76": [0.87, 5.91, 10.16], "O77": [10.39, 10.8, 5.43], "O78": [0.55, 10.12, 9.12], "O79": [3.05, 3.07, 6.58], "O80": [-0.44, 8.03, 10.62], "O81": [4.67, 10.92, 3.02], "O82": [0.99, 2.65, 9.65], "O83": [9.69, 7.99, 5.55], "O84": [0.76, 7.8, 7.92], "O85": [1.76, -0.21, 0.22], "O86": [0.51, 9.14, 1.12], "O87": [6.41, 8.04, 10.59], "O88": [8.33, -0.1, 5.69], "O89": [3.76, 11.34, 0.65], "Si90": [7.13, 2.93, 1.91], "Si91": [9.35, 6.81, 4.5], "Si92": [3.2, 1.47, 6.83], "Si93": [5.55, 5.13, 0.95], "Si94": [10.17, 1.83, 10.39], "Si95": [4.04, 7.54, 2.38], "Si96": [8.38, 10.25, 2.23], "Si97": [0.35, 9.21, 2.73], "Si98": [4.81, 8.63, 6.88], "Si99": [9.75, 0.18, 6.35], "Si100": [8.0, 3.52, 8.86], "Si101": [7.07, 9.29, 11.37], "Si102": [0.84, 4.42, 0.93], "Si103": [4.27, 6.06, 7.24], "Si104": [4.78, 10.32, 1.49], "Si105": [3.4, 3.22, 11.27], "Si106": [2.08, 2.71, 3.21], "Si107": [3.43, 4.12, 5.36], "Si108": [5.3, 4.61, 9.61], "Si109": [2.92, 0.67, 0.92], "Zr110": [5.89, 6.72, 4.88]}}, "gap_in_hse06_ev": 4.62, "gap_in_r2scan_ev": 3.65, "levels": [{"charges": "+1/0", "above_valence_edge_in_hse06_ev": 0.52, "below_conduction_edge_in_hse06_ev": 4.1, "above_valence_edge_in_r2scan_ev": 0.03, "notes_on_hse06": ["Here a carrier lies mainly on the film's atoms beyond the defect's first neighbours at charge +1, in a trap that the film has anyway or that the defect made."]}, {"charges": "0/−1", "above_valence_edge_in_hse06_ev": 4.03, "below_conduction_edge_in_hse06_ev": 0.59, "above_valence_edge_in_r2scan_ev": 3.39}], "vertical_levels": [{"from_charge": "−1", "to_charge": "0", "above_valence_edge_in_hse06_ev": 2.99, "below_conduction_edge_in_hse06_ev": 1.63}], "states_in_hse06": [{"charge": "+1", "unpaired_electrons": 1, "carriers": "some trapped elsewhere in the film", "lowest_of_the_charges_tried_at_fermi_levels": "below 0.52 eV", "formation_energy_in_r2scan_ev": 0.08, "correction_included_in_hse06_ev": 0.05, "bonds_of_the_added_Zr": "O at 2.01, N at 2.03, N at 2.06, N at 2.15 Å", "atoms_with_most_spin": [{"atom": "N21", "spin": 0.78, "from_the_added_atom_angstrom": 8.3, "bonds": "Si at 1.75, Hf at 2.25, Hf at 2.27, Hf at 2.44 Å"}], "other_minima": [{"uncorrected_energy_over_this_in_hse06_ev": 0.51, "unpaired_electrons": 1, "carriers": "on or beside the defect"}], "unpaired_electrons_tried_in_either_method": [1], "starts": {"HSE06": 3, "r²SCAN": 8}, "largest_force_ev_per_angstrom": 0.024, "relaxed_positions_of_atoms_that_moved_over_0.15_angstrom": {"O51": [9.26, 0.11, 1.84], "O67": [7.25, 10.12, 3.27], "O88": [8.27, -0.04, 5.87]}}, {"charge": "0", "unpaired_electrons": 0, "lowest_of_the_charges_tried_at_fermi_levels": "above 0.52 eV and below 4.03 eV", "formation_energy_in_r2scan_ev": 0.11, "bonds_of_the_added_Zr": "O at 2.01, N at 2.02, N at 2.06, N at 2.15 Å", "unpaired_electrons_tried_in_either_method": [0], "starts": {"HSE06": 1, "r²SCAN": 8}, "largest_force_ev_per_angstrom": 0.03}, {"charge": "−1", "unpaired_electrons": 1, "carriers": "on or beside the defect", "lowest_of_the_charges_tried_at_fermi_levels": "above 4.03 eV", "formation_energy_in_r2scan_ev": 3.5, "correction_included_in_hse06_ev": 0.22, "bonds_of_the_added_Zr": "O at 2.01, N at 2.10, N at 2.23, N at 2.26 Å", "atoms_with_most_spin": [{"atom": "Zr110", "spin": 0.7}], "unpaired_electrons_tried_in_either_method": [1], "starts": {"HSE06": 1, "r²SCAN": 8}, "largest_force_ev_per_angstrom": 0.039, "relaxed_positions_of_atoms_that_moved_over_0.15_angstrom": {"N20": [5.93, 7.41, 6.84], "O41": [2.93, 5.5, 7.79], "Si103": [4.49, 6.17, 7.24], "Zr110": [5.88, 6.74, 4.68]}}]}